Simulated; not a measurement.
{"formula": "Na3Ga3GeO8", "space_group": "R-3m", "property": "relaxed structure and formation energy", "method": {"name": "r²SCAN", "program": "dft", "known_error": "On oxides and halides in our tests, it missed measured formation enthalpies by 0.07 eV per atom and volumes by 1% on average. Its competing phases and elements may have used any of our builds. Put on one zero, their energies agreed within 0.13 meV per atom in nine of ten, but about one magnetic run in fifty ended in another state."}, "notes": ["A learned potential took the relaxation's first steps, and DFT finished it. No distortion of lower symmetry was looked for, except any that an order of spins or orbitals brings, so the crystal may be unstable against one.", "The hull is built from a list of measured and predicted phases of these elements, in the same method. Most of those were relaxed by a learned potential and then loosely by DFT, which in a few left the potential's cell as it was.", "A label such as O1 counts that element's sites, in the structure's order.", "The formation energy is relative to bcc Na, α-Ga, diamond Ge and O₂ molecules.", "Our list of phases has no other structure of this formula, so none was compared.", "The gap in r²SCAN is typically 20 to 30% too narrow, by our tests."], "values": {"formation_energy_eV_per_atom": -2.018, "energy_above_hull_meV_per_atom": 10, "cohesive_energy_eV_per_atom": 4.57, "band_gap_eV": 4.14, "gap_is_direct": false, "least_direct_gap_eV": 4.22, "density_g_per_cm3": 4.91, "volume_Å3_per_atom": 10.79, "magnetic_order": "none", "dimensions_of_bonding": 3, "is_polar": false, "nearest_neighbours_Å": {"Ge–O": 1.92, "Ga–O": 1.99, "Na–O": 2.36}, "neighbours": {"Na": "6 O (4 at 2.36 and 2 at 2.38 Å) [NaO₆ octahedron, angles 73 to 107°]", "Ga": "6 O (2 at 1.99 and 4 at 2.02 Å) [GaO₆ octahedron, angles 81 to 99°]", "Ge": "6 O at 1.92 Å [GeO₆ octahedron, angles 86 to 94°]", "O1": "3 Ga at 1.99 Å and 3 Na at 2.38 Å", "O2": "1 Ge at 1.92 Å, 2 Ga at 2.02 Å and 2 Na at 2.36 Å"}, "shortest_distances_of_other_pairs_Å": {"Na–Na": 2.94, "Ga–Ga": 2.94, "Ga–Ge": 2.94, "Na–Ga": 3.2, "Na–Ge": 3.2}, "lowest_mixture_of_other_formulas": [{"formula": "NaGaO2", "space_group": "Pna2_1", "share_of_atoms": 0.533, "formation_energy_eV_per_atom": -2.06, "structure_is_from": "the Materials Project"}, {"formula": "NaGaGeO4", "space_group": "P6_3", "share_of_atoms": 0.467, "formation_energy_eV_per_atom": -1.992, "structure_is_by_analogy": true}], "energy_above_that_mixture_meV_per_atom": 10}, "structure": {"cell": {"a": 5.874, "c": 16.252}, "sites": [["Na", "9d", 0.5, 0, 0.5], ["Ga", "9e", 0.5, 0, 0], ["Ge", "3a", 0, 0, 0], ["O", "6c", 0, 0, 0.2695], ["O", "18h", 0.1592, 0.8408, 0.0632]], "relaxed_in": "r²SCAN", "before_relaxation": {"source": "a calculated one from the Alexandria database", "space_group": "R-3m", "cell": {"a": 5.961, "c": 16.552}, "sites": [["Na", "9d", 0.5, 0, 0.5], ["Ga", "9e", 0.5, 0, 0], ["Ge", "3a", 0, 0, 0], ["O", "6c", 0, 0, 0.2694], ["O", "18h", 0.1593, 0.8407, 0.0632]]}}, "notes_on_the_results": {"notes": ["Through its 6 O, Na shares edges with 4 Na, 4 Ga and 2 Ge, and corners with 6 Ga. Through its 6 O, Ga shares edges with 4 Na, 4 Ga and 2 Ge, and corners with 6 Na. Through its 6 O, Ge shares edges with 6 Na and 6 Ga.", "The relaxed crystal is itself among the listed phases, one from Alexandria.", "No moments survive from a start with parallel spins.", "The band gap is indirect, from the zone-boundary point k = (0.5, 0, 0.5) to Γ. The least direct gap lies at Γ. Here k is in the reciprocal axes of the conventional cell."]}, "run_times": {"relaxation_and_ground_state": ["The learned potential PET-MAD, first guess at the structure, which DFT may not use (15 atoms): 7 s on 4 vCPUs (AMD EPYC).", "r²SCAN single point, 2 runs (15 atoms): 12 s (4×4×4 k-mesh, spin-polarised) and 15 s (245 k-points) on 4 vCPUs (Intel Xeon).", "r²SCAN relaxation (15 atoms, 4×4×4 k-mesh, 6 steps): 18 s on 4 vCPUs (Intel Xeon).", "r²SCAN single point with band energies, 2 runs (15 atoms, 4×4×4 k-mesh): 10 s (bands at 19 k-points) and 14 s (bands at 61 k-points) on 4 vCPUs (Intel Xeon).", "Together these used 5.1 vCPU-minutes."]}}